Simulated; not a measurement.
{"material": "Ru₂P on InAlP₂(110)", "family": "metallic compounds on III–V and II–VI semiconductors", "design": {"semiconductor": "InAlP2", "face": "(110)", "contact": "Ru2P"}, "name": "Ru₂P on InAlP₂(110)", "semiconductor": "InAlP2", "semiconductor_face": "(110)", "contact": "Ru2P", "contact_structure": "relaxed from COD 9009203", "contact_space_group": "Pnma", "spin": "none, so any magnetic order is left out", "terminating_element": null, "segregated_element": null, "method": "Periodic cells of alternating semiconductor and contact, each with two interfaces and its own orientation of the contact, which takes the strain. The learned potential PET-MAD chose each cell's endings and arrangement. Our DFT code then relaxed all but the semiconductor's middle in r²SCAN (PAW, 480 eV). A barrier joins r²SCAN's Fermi level to the bulk's HSE06 band edges through the electrostatic potential in that middle, with spin–orbit coupling in the valence edge. It and the interface energy are means of the cell's two interfaces. The interface energy is against the bulk semiconductor and the strained contact, whose strain energy is the learned potential's, at the chemical potentials given, which are in the middle of any range that is left free, and against the pure element for any added atoms. That with no reservoir has each cell at the potentials that favour it least, of those that the two crystals allow with the difference between the two mixed elements held as given. A relaxation has settled once its forces are under 0.12 eV/Å and the next step promises under 0.03 eV, or once they are under 0.35 eV/Å and two steps have gained under 0.03 eV.", "check_against_measurements": {"summary": "This method failed its comparison with measurements on such contacts. Against 47 published barriers of cleanly laid contacts on III–V crystals, nearly all pure metals and two on an antimony-covered face, it was 0.30 eV off (root mean square), and 0.19 eV too low on average. The difference between two contacts on one crystal was 0.22 eV off, which is worse than the 0.17 eV of predicting none, though the difference between two semiconductors under one metal did beat that. These compounds, the ordered alloys and interface energies are unchecked. So these values are this method's, and aren't known to be a real contact's.", "properties": {}}, "notes": ["every interface is clean and at 0 K; the search lets the outer 3 to 4 Å of each crystal mix, which for a reactive metal can take up most or all of the contact, as that may be only 11 Å thick", "the search is short and can miss the lowest arrangement, and the barriers have no image lowering or band bending", "the k-mesh is shifted to leave out the zone's centre, so states at a band's very edge aren't sampled; a negative barrier means that the Fermi level lies in the band, and its size is rough", "VASP supplied the band edges' small steps from the k-mesh to the true extrema, and the spin–orbit shift", "the two mixed elements' chemical potentials differ as the energies of formation of InP and AlP do, or as nearly as the contact allows", "InAlP₂ is an ordered crystal, which stands for the alloy with equal parts"], "electron_barrier_eV": 0.77, "hole_barrier_eV": 1.46, "hse06_band_gap_eV": 2.23, "interface_energy_J_per_m2": 0.61, "interface_energy_with_no_reservoir_J_per_m2": 0.7, "values_are": "means over the cells", "cells_without_a_result": 0, "barrier_standard_error_eV": 0.34, "barrier_standard_error_is": "from these cells' scatter", "chemical_potentials_against_the_elements_eV": {"In": -0.36, "Al": -1.1, "P": -0.36, "Ru": -0.48}, "cells": [{"contact_face": "(001)", "contact_strains_percent": [3.9, -2.6], "area_angstrom2": 45.7, "formula": "Al12In14P42Ru32", "electron_barrier_eV": 0.43, "hole_barrier_eV": 1.8, "interface_energy_J_per_m2": 0.46, "k_mesh": [4, 4, 1], "largest_force_eV_per_angstrom": 0.087, "relaxation_settled": true, "thickest_mixed_layer_angstrom": 0.0, "contact_atoms": 48, "contact_atoms_over_3.6_angstrom_from_the_semiconductors": 24, "structure_from_the_learned_potential": {"lattice_angstrom": [[4.012, 5.692, 0.0], [-4.012, 5.692, 0.0], [-0.023, -2.841, 39.706]], "species": ["Ru", "Ru", "P", "P", "Ru", "Ru", "P", "P", "Ru", "Ru", "Ru", "Ru", "In", "In", "P", "P", "P", "P", "Al", "Al", "In", "In", "P", "P", "Al", "P", "Al", "P", "In", "In", "P", "P", "Al", "P", "Al", "P", "In", "In", "P", "P", "Al", "P", "Al", "P", "In", "In", "P", "P", "Al", "P", "Al", "P", "P", "P", "In", "In", "Al", "Al", "P", "P", "P", "P", "In", "In", "Ru", "Ru", "Ru", "Ru", "P", "P", "Ru", "Ru", "P", "P", "Ru", "Ru", "Ru", "Ru", "P", "P", "Ru", "Ru", "Ru", "Ru", "P", "P", "Ru", "Ru", "Ru", "Ru", "P", "P", "Ru", "Ru", "Ru", "Ru", "P", "P", "Ru", "Ru"], "cartesian_positions_angstrom": [[0.01, 10.896, -15.724], [0.01, 5.204, -15.724], [-1.994, 3.824, -15.447], [2.017, 3.824, -15.447], [2.018, 7.303, -15.213], [-1.994, 7.303, -15.213], [0.007, 6.521, -13.889], [0.007, 0.829, -13.889], [0.01, 8.789, -13.873], [0.01, 3.097, -13.873], [2.015, 5.129, -13.597], [-1.997, 5.129, -13.597], [-1.996, 8.082, -12.255], [2.016, 8.081, -12.255], [0.007, 4.78, -12.255], [0.007, 10.472, -12.255], [-1.999, 6.975, -10.004], [2.013, 6.975, -10.004], [0.006, 5.672, -10.026], [0.006, 11.365, -10.027], [-2.002, 8.545, -8.007], [2.01, 8.545, -8.007], [0.004, 4.392, -8.032], [0.004, 10.084, -8.033], [-4.012, 5.692, -6.018], [-2.006, 6.986, -6.018], [0.0, 5.692, -6.018], [2.006, 6.986, -6.018], [2.006, 2.846, -4.012], [-2.006, 2.846, -4.012], [0.0, 10.09, -4.012], [0.0, 4.398, -4.012], [-4.012, 5.692, -2.006], [-2.006, 6.986, -2.006], [0.0, 5.692, -2.006], [2.006, 6.986, -2.006], [2.006, 2.846, 0.0], [-2.006, 2.846, 0.0], [0.0, 10.09, 0.0], [0.0, 4.398, 0.0], [-4.012, 5.692, 2.006], [-2.006, 6.986, 2.006], [0.0, 5.692, 2.006], [2.006, 6.986, 2.006], [2.006, 2.846, 4.012], [-2.006, 2.846, 4.012], [0.0, 10.09, 4.012], [0.0, 4.398, 4.012], [-4.012, 5.692, 6.018], [-2.006, 6.986, 6.018], [0.0, 5.692, 6.018], [2.006, 6.986, 6.018], [-0.005, 10.078, 8.028], [-0.005, 4.386, 8.027], [-2.012, 8.542, 8.008], [2.0, 8.542, 8.008], [-0.008, 11.356, 10.024], [-0.008, 5.664, 10.023], [-2.013, 6.966, 10.001], [1.998, 6.966, 10.001], [-0.014, 4.782, 12.256], [-0.014, 10.473, 12.256], [1.995, 8.07, 12.254], [-2.017, 8.07, 12.254], [-2.018, 5.13, 13.598], [1.994, 5.13, 13.598], [-0.009, 3.098, 13.872], [-0.009, 8.79, 13.872], [-0.012, 0.828, 13.893], [-0.012, 6.52, 13.893], [-2.016, 7.302, 15.215], [1.996, 7.302, 15.215], [-2.014, 3.823, 15.448], [1.998, 3.823, 15.448], [-0.01, 5.204, 15.731], [-0.01, 10.896, 15.731], [-0.011, 2.54, 16.986], [-0.011, 8.232, 16.986], [-2.017, 6.751, 17.396], [1.995, 6.751, 17.396], [-2.018, 4.513, 17.596], [1.994, 4.513, 17.596], [-0.012, 6.085, 18.675], [-0.012, 0.393, 18.676], [-0.012, 3.841, 18.856], [-0.012, 9.533, 18.856], [-2.016, 8.072, 19.234], [1.996, 8.072, 19.234], [-2.016, 5.222, 20.471], [1.996, 5.222, 20.471], [-0.01, 6.682, 20.851], [-0.01, 0.99, 20.851], [-0.011, 3.235, 21.029], [-0.011, 8.927, 21.029], [-2.017, 7.357, 22.111], [1.995, 7.357, 22.111], [-2.016, 3.902, 22.31], [1.996, 3.902, 22.31], [-0.009, 5.378, 22.719], [-0.009, 11.07, 22.719]]}, "structure_relaxed_in_r2scan": {"lattice_angstrom": [[4.012, 5.692, 0.0], [-4.012, 5.692, 0.0], [-0.012, -2.885, 39.855]], "species": ["Ru", "Ru", "P", "P", "Ru", "Ru", "P", "P", "Ru", "Ru", "Ru", "Ru", "In", "In", "P", "P", "P", "P", "Al", "Al", "In", "In", "P", "P", "Al", "P", "Al", "P", "In", "In", "P", "P", "Al", "P", "Al", "P", "In", "In", "P", "P", "Al", "P", "Al", "P", "In", "In", "P", "P", "Al", "P", "Al", "P", "P", "P", "In", "In", "Al", "Al", "P", "P", "P", "P", "In", "In", "Ru", "Ru", "Ru", "Ru", "P", "P", "Ru", "Ru", "P", "P", "Ru", "Ru", "Ru", "Ru", "P", "P", "Ru", "Ru", "Ru", "Ru", "P", "P", "Ru", "Ru", "Ru", "Ru", "P", "P", "Ru", "Ru", "Ru", "Ru", "P", "P", "Ru", "Ru"], "cartesian_positions_angstrom": [[0.006, 10.85, -15.718], [0.006, 5.158, -15.718], [-2.0, 3.838, -15.526], [2.011, 3.838, -15.526], [2.011, 7.312, -15.225], [-2.0, 7.312, -15.225], [0.005, 6.569, -13.977], [0.005, 0.877, -13.977], [0.006, 8.821, -13.856], [0.006, 3.129, -13.856], [2.011, 5.106, -13.579], [-2.0, 5.106, -13.579], [-2.001, 8.071, -12.265], [2.011, 8.071, -12.265], [0.006, 4.816, -12.271], [0.006, 10.508, -12.271], [-2.002, 6.965, -10.006], [2.01, 6.965, -10.006], [0.004, 5.669, -10.013], [0.004, 11.361, -10.013], [-2.004, 8.537, -8.023], [2.008, 8.537, -8.023], [0.002, 4.385, -8.012], [0.002, 10.077, -8.012], [-4.012, 5.692, -6.018], [-2.006, 6.986, -6.018], [0.0, 5.692, -6.018], [2.006, 6.986, -6.018], [2.006, 2.846, -4.012], [-2.006, 2.846, -4.012], [0.0, 10.09, -4.012], [0.0, 4.398, -4.012], [-4.012, 5.692, -2.006], [-2.006, 6.986, -2.006], [0.0, 5.692, -2.006], [2.006, 6.986, -2.006], [2.006, 2.846, 0.0], [-2.006, 2.846, 0.0], [0.0, 10.09, 0.0], [0.0, 4.398, 0.0], [-4.012, 5.692, 2.006], [-2.006, 6.986, 2.006], [0.0, 5.692, 2.006], [2.006, 6.986, 2.006], [2.006, 2.846, 4.012], [-2.006, 2.846, 4.012], [0.0, 10.09, 4.012], [0.0, 4.398, 4.012], [-4.012, 5.692, 6.018], [-2.006, 6.986, 6.018], [0.0, 5.692, 6.018], [2.006, 6.986, 6.018], [-0.002, 10.071, 8.006], [-0.002, 4.379, 8.007], [-2.008, 8.535, 8.021], [2.004, 8.535, 8.021], [-0.003, 11.353, 10.005], [-0.003, 5.661, 10.005], [-2.009, 6.956, 9.996], [2.003, 6.956, 9.996], [-0.005, 4.8, 12.256], [-0.005, 10.492, 12.256], [2.001, 8.064, 12.248], [-2.011, 8.064, 12.248], [-2.011, 5.08, 13.558], [2.001, 5.08, 13.558], [-0.005, 3.11, 13.842], [-0.005, 8.802, 13.842], [-0.005, 0.857, 13.955], [-0.005, 6.549, 13.955], [-2.011, 7.288, 15.2], [2.001, 7.288, 15.2], [-2.011, 3.813, 15.5], [2.0, 3.813, 15.5], [-0.006, 5.144, 15.701], [-0.006, 10.836, 15.701], [-0.006, 2.548, 17.102], [-0.006, 8.24, 17.102], [-2.012, 6.764, 17.404], [2.0, 6.764, 17.404], [-2.012, 4.53, 17.631], [2.0, 4.53, 17.631], [-0.006, 6.11, 18.719], [-0.006, 0.418, 18.719], [-0.006, 3.87, 18.942], [-0.006, 9.562, 18.942], [-2.013, 8.109, 19.229], [1.999, 8.109, 19.229], [-2.013, 5.254, 20.598], [1.999, 5.254, 20.598], [-0.007, 6.712, 20.887], [-0.007, 1.02, 20.887], [-0.007, 3.258, 21.107], [-0.007, 8.95, 21.107], [-2.013, 7.37, 22.196], [1.999, 7.37, 22.196], [-2.013, 3.911, 22.424], [1.999, 3.911, 22.424], [-0.007, 5.385, 22.722], [-0.007, 11.077, 22.722]]}}, {"contact_face": "(011)", "contact_strains_percent": [0.5, -2.6], "area_angstrom2": 45.7, "formula": "Al12In14P42Ru26", "electron_barrier_eV": 1.11, "hole_barrier_eV": 1.12, "interface_energy_J_per_m2": 0.75, "rough_electron_barriers_at_the_semiconductors_upper_and_lower_faces_from_the_field_in_its_middle_eV": [1.04, 1.18], "k_mesh": [6, 4, 1], "largest_force_eV_per_angstrom": 0.265, "relaxation_settled": true, "thickest_mixed_layer_angstrom": 0.0, "contact_atoms": 42, "contact_atoms_over_3.6_angstrom_from_the_semiconductors": 28, "structure_from_the_learned_potential": {"lattice_angstrom": [[0.0, 5.692, 0.0], [-8.024, 0.0, 0.0], [3.984, 1.733, 38.896]], "species": ["Ru", "Ru", "Ru", "Ru", "Ru", "P", "Ru", "P", "P", "Ru", "Ru", "P", "P", "In", "In", "P", "P", "P", "Al", "Al", "In", "In", "P", "P", "Al", "P", "Al", "P", "In", "In", "P", "P", "Al", "P", "Al", "P", "In", "In", "P", "P", "Al", "P", "Al", "P", "In", "In", "P", "P", "Al", "P", "Al", "P", "P", "P", "In", "In", "Al", "Al", "P", "P", "P", "P", "In", "In", "P", "P", "Ru", "P", "Ru", "P", "Ru", "Ru", "Ru", "Ru", "Ru", "Ru", "P", "P", "P", "P", "Ru", "Ru", "Ru", "Ru", "Ru", "Ru", "Ru", "Ru", "P", "P", "P", "P", "Ru", "Ru"], "cartesian_positions_angstrom": [[-0.057, 5.808, -16.585], [-4.033, 2.549, -16.508], [-7.437, 3.002, -15.861], [-3.427, 5.163, -15.762], [-5.712, 0.929, -15.089], [-1.674, 3.993, -14.937], [-1.784, 1.663, -14.919], [-5.791, 4.291, -14.886], [-7.656, 1.616, -14.004], [-7.912, 5.095, -14.048], [-4.043, 3.083, -13.898], [-3.677, 0.759, -13.828], [-3.844, 4.835, -12.28], [-1.95, 2.841, -12.093], [-6.015, 2.67, -12.12], [-7.949, 4.325, -11.877], [-2.019, 1.287, -10.06], [-6.006, 1.266, -10.012], [-4.016, 5.694, -10.05], [-0.004, 5.68, -9.979], [-2.001, 2.831, -8.041], [-6.013, 2.85, -8.033], [-4.0, 4.389, -8.048], [-0.003, 4.387, -7.986], [-4.012, 0.0, -6.018], [-6.018, 1.294, -6.018], [-8.024, 0.0, -6.018], [-2.006, 1.294, -6.018], [-6.018, 2.846, -4.012], [-2.006, 2.846, -4.012], [-4.012, 4.398, -4.012], [-8.024, 4.398, -4.012], [-4.012, 0.0, -2.006], [-6.018, 1.294, -2.006], [-8.024, 0.0, -2.006], [-2.006, 1.294, -2.006], [-6.018, 2.846, 0.0], [-2.006, 2.846, 0.0], [-4.012, 4.398, 0.0], [-8.024, 4.398, 0.0], [-4.012, 0.0, 2.006], [-6.018, 1.294, 2.006], [-8.024, 0.0, 2.006], [-2.006, 1.294, 2.006], [-6.018, 2.846, 4.012], [-2.006, 2.846, 4.012], [-4.012, 4.398, 4.012], [-8.024, 4.398, 4.012], [-4.012, 0.0, 6.018], [-6.018, 1.294, 6.018], [-8.024, 0.0, 6.018], [-2.006, 1.294, 6.018], [-3.992, 4.373, 7.99], [-0.027, 4.382, 8.011], [-6.027, 2.863, 8.024], [-2.005, 2.791, 8.076], [-4.036, 5.687, 9.955], [-8.012, 5.661, 10.01], [-6.033, 1.272, 9.995], [-2.005, 1.263, 10.144], [-4.137, 4.292, 11.837], [-7.906, 4.304, 11.948], [-2.019, 2.898, 12.135], [-6.002, 2.516, 12.209], [-4.087, 5.534, 13.683], [-7.924, 5.591, 13.812], [-5.97, 0.957, 14.524], [-2.124, 3.015, 14.707], [-2.017, 5.348, 14.814], [-6.108, 3.123, 14.865], [-0.46, 1.763, 15.637], [-4.534, 4.482, 15.665], [-7.488, 4.624, 15.851], [-3.46, 1.724, 16.072], [-5.998, 2.405, 17.035], [-1.85, 3.756, 17.059], [-1.822, 0.369, 17.072], [-5.82, 5.822, 17.097], [-4.008, 3.068, 18.061], [0.009, 3.013, 18.15], [-7.857, 0.724, 18.206], [-3.82, 5.345, 18.222], [-2.313, 1.809, 19.064], [-6.321, 4.301, 19.107], [-5.25, 1.652, 19.646], [-1.277, 4.481, 19.641], [-7.774, 2.35, 20.47], [-3.749, 3.746, 20.444], [-3.612, 0.304, 20.525], [-7.628, 5.795, 20.53], [-5.935, 3.029, 21.606], [-1.867, 3.087, 21.546], [-1.686, 0.77, 21.659], [-5.682, 5.322, 21.644]]}, "structure_relaxed_in_r2scan": {"lattice_angstrom": [[0.0, 5.692, 0.0], [-8.024, 0.0, 0.0], [4.028, 1.774, 38.883]], "species": ["Ru", "Ru", "Ru", "Ru", "Ru", "P", "Ru", "P", "P", "Ru", "Ru", "P", "P", "In", "In", "P", "P", "P", "Al", "Al", "In", "In", "P", "P", "Al", "P", "Al", "P", "In", "In", "P", "P", "Al", "P", "Al", "P", "In", "In", "P", "P", "Al", "P", "Al", "P", "In", "In", "P", "P", "Al", "P", "Al", "P", "P", "P", "In", "In", "Al", "Al", "P", "P", "P", "P", "In", "In", "P", "P", "Ru", "P", "Ru", "P", "Ru", "Ru", "Ru", "Ru", "Ru", "Ru", "P", "P", "P", "P", "Ru", "Ru", "Ru", "Ru", "Ru", "Ru", "Ru", "Ru", "P", "P", "P", "P", "Ru", "Ru"], "cartesian_positions_angstrom": [[-0.184, 5.774, -16.582], [-4.069, 2.537, -16.514], [-7.437, 2.976, -15.837], [-3.409, 5.198, -15.781], [-5.722, 0.889, -15.092], [-1.672, 3.98, -14.926], [-1.776, 1.656, -14.867], [-5.788, 4.272, -14.849], [-7.608, 1.618, -13.944], [-7.894, 5.083, -14.09], [-4.014, 3.113, -13.919], [-3.698, 0.778, -13.825], [-3.767, 4.819, -12.278], [-1.912, 2.731, -12.116], [-5.992, 2.784, -12.099], [-8.002, 4.368, -11.898], [-2.019, 1.286, -10.028], [-6.007, 1.282, -10.041], [-4.016, 5.697, -10.042], [-0.003, 5.696, -9.967], [-2.006, 2.85, -8.032], [-6.014, 2.839, -8.036], [-4.013, 4.389, -8.044], [0.005, 4.386, -7.989], [-4.012, 0.0, -6.018], [-6.018, 1.294, -6.018], [-8.024, 0.0, -6.018], [-2.006, 1.294, -6.018], [-6.018, 2.846, -4.012], [-2.006, 2.846, -4.012], [-4.012, 4.398, -4.012], [-8.024, 4.398, -4.012], [-4.012, 0.0, -2.006], [-6.018, 1.294, -2.006], [-8.024, 0.0, -2.006], [-2.006, 1.294, -2.006], [-6.018, 2.846, 0.0], [-2.006, 2.846, 0.0], [-4.012, 4.398, 0.0], [-8.024, 4.398, 0.0], [-4.012, 0.0, 2.006], [-6.018, 1.294, 2.006], [-8.024, 0.0, 2.006], [-2.006, 1.294, 2.006], [-6.018, 2.846, 4.012], [-2.006, 2.846, 4.012], [-4.012, 4.398, 4.012], [-8.024, 4.398, 4.012], [-4.012, 0.0, 6.018], [-6.018, 1.294, 6.018], [-8.024, 0.0, 6.018], [-2.006, 1.294, 6.018], [-3.982, 4.361, 7.989], [-0.02, 4.374, 8.009], [-6.02, 2.858, 8.028], [-1.994, 2.781, 8.083], [-4.012, 5.659, 9.965], [-8.007, 5.641, 10.015], [-6.014, 1.246, 9.986], [-1.995, 1.256, 10.147], [-4.122, 4.291, 11.882], [-7.887, 4.28, 11.961], [-2.005, 2.905, 12.136], [-5.979, 2.502, 12.179], [-4.033, 5.613, 13.682], [-7.96, 5.614, 13.807], [-5.968, 0.971, 14.494], [-2.134, 3.03, 14.737], [-2.009, 5.376, 14.846], [-6.136, 3.131, 14.906], [-0.38, 1.819, 15.634], [-4.516, 4.508, 15.654], [-7.493, 4.674, 15.863], [-3.551, 1.741, 16.058], [-6.005, 2.454, 17.062], [-1.841, 3.771, 17.044], [-1.841, 0.413, 17.048], [-5.797, 5.853, 17.126], [-3.963, 3.06, 18.045], [0.007, 3.065, 18.145], [-7.863, 0.752, 18.151], [-3.775, 5.365, 18.214], [-2.264, 1.869, 19.111], [-6.278, 4.372, 19.116], [-5.282, 1.613, 19.633], [-1.368, 4.57, 19.617], [-7.808, 2.396, 20.418], [-3.797, 3.746, 20.429], [-3.587, 0.316, 20.496], [-7.643, 5.82, 20.488], [-5.968, 3.072, 21.577], [-1.871, 3.119, 21.521], [-1.692, 0.817, 21.679], [-5.67, 5.354, 21.62]]}}], "notes_on_the_results": {"notes": ["the search could add or remove atoms at the chemical potentials given, as if from a reservoir, and the interface energy includes what that gained; had the two crystals been their only source, with pure elements left over or the alloy's proportions shifted, the same cells would give 0.70 J/m², or less if those elements reacted in turn"]}, "run_times": ["structure search with the learned potential PET-MAD, 3 runs (94 to 170 atoms): 365 to 1,146 s each on 16 vCPUs (AMD EPYC, Intel Xeon).", "r²SCAN relaxation in our DFT code, 2 runs (94 to 100 atoms): 102 to 210 s each on 16 vCPUs (AMD EPYC, Intel Xeon).", "r²SCAN single point in our DFT code (100 atoms): 616 s on 16 vCPUs (Intel Xeon).", "r²SCAN single point in our DFT code (94 atoms): 204 s on 16 vCPUs (Intel Xeon)."]}